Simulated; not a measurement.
{"material": "amorphous Ge₅Se₆₃S₃₂", "nominal_atomic_percent": {"Ge": 5.0, "S": 32.0, "Se": 63.0}, "how_its_cells_were_made": "A learned potential (a NEP) cooled 6 melts of about 100 atoms (starting temperature 1200 K) at 0.7 K/ps, under 0.3 GPa, and another, PET-MAD, annealed them. VASP, in r²SCAN+rVV10 without spin, then relaxed each glass's atoms and volume at 0 K. The melts were cooled under a load, which was chosen to bring six trial glasses near their measured densities. So fast a quench leaves more disorder than a real glass has, and the composition may really crystallise or unmix.", "cells": 6, "density": {"method": "The volume that VASP's r²SCAN+rVV10 gave after the learned potential's quench.", "known_error": "It was about 4% under the measured density in 32 chalcogenide glasses and films.", "g_per_cm3": 3.55}, "thermal_conductivity": {"method": "Calculated by the harmonic theory of Allen and Feldman, in r²SCAN+rVV10 without spin, by our plane-wave PAW DFT code. That relaxed each cell's atoms again at its volume, to 0.003 eV/Å, and found its force constants by perturbation theory, at 300 eV and Γ. They were interpolated to 4×4×4 wavevectors, with the long-ranged forces of the Born charges. Those forces are left out in cells 2 and 4, where the filled and empty levels at that k-point, which may be a defect's, lie within 0.5 eV, and the levels there are smeared by 0.05 eV. A mode's diffusivity sums its couplings to the others by the heat flux, and we gave that sum's delta function a Gaussian's standard deviation of 0.42 to 0.43 meV, which is four spacings of the lower half of the modes. The modes have Bose–Einstein statistics, and the structure is frozen at every temperature. Anharmonicity, the long free paths of sound waves, any electrons' heat and a film's interfaces are left out.", "known_error": "It usually reads low, and it failed its check on changes. For about 35 chalcogenide glasses and films at room temperature, it gave a median of about 0.75 of the measured value, and 0.6 to 1.15 for eight in ten. Most bulk selenides read about 0.7, as did Ge₂Sb₂Te₅, the best-measured film, while one laboratory's films and two Te-rich glasses mostly read high. It followed the changes among bulk Ge–Ga–Se glasses, but among like tellurides it did worse than assuming none. Other temperatures are unchecked, and many such glasses soften or crystallise below 600 K.", "numerical_tests": "In tests on about ten chalcogenide cells, another k-point moved the value at 300 K by up to 4%, and the recommended 500 eV by about 1% at most. Leaving out the Born charges' forces lowered it by 2 to 6%. VASP's force constants, with our own sum, gave 7% more in one cell. Twice the atoms moved GeSe₂'s by −1 ± 3%.", "cautions": ["Some of these results are doubtful; see the notes after them."], "at_300_k_w_per_m_k": 0.122, "its_standard_error_over_the_cells": 0.002, "by_cell_at_300_k_w_per_m_k": {"1": 0.122, "2": 0.118, "3": 0.121, "4": 0.12, "5": 0.12, "6": 0.131}, "thermal_diffusivity_at_300_k_mm2_per_s": 0.0947, "by_temperature_w_per_m_k": {"100 K": 0.114, "150 K": 0.119, "200 K": 0.121, "250 K": 0.122, "300 K": 0.122, "400 K": 0.123, "500 K": 0.123, "600 K": 0.123}, "notes_on_the_results": {"cautions": ["In cell 4, some interpolated modes away from Γ are imaginary, and are left out."]}}, "minimum_thermal_conductivity": {"method": "Cahill and Pohl's formula, for comparison, with the speeds of sound from Voigt's averages of VASP's r²SCAN+rVV10 elastic constants. For those a learned potential proposed how the ions follow a strain.", "known_error": "It reads high. For about 35 chalcogenides, the value at 300 K was a median 1.3 times the measured one, and 1.1 to 2.1 for eight in ten. Such cells' Young's moduli average about 14% under the measured ones, so the speeds are probably a little low.", "longitudinal_and_transverse_speeds_km_per_s": [2.08, 1.12], "at_300_k_w_per_m_k": 0.25, "at_high_temperature_w_per_m_k": 0.25}, "thermodynamics": {"method": "Our harmonic sums over the same r²SCAN+rVV10 modes of our DFT code, at constant volume.", "known_error": "They weren't checked against measurements. They leave out anharmonicity, expansion, the glass transition and the configurational entropy.", "heat_capacity_j_per_g_k": {"100 K": 0.254, "150 K": 0.306, "200 K": 0.336, "250 K": 0.353, "300 K": 0.363, "400 K": 0.375, "500 K": 0.381, "600 K": 0.384}, "vibrational_entropy_at_300_k_j_per_k_and_mole_of_atoms": 40.3, "zero_point_energy_mev_per_atom": 30.8}, "vibrations": {"method": "Our sums over the same harmonic r²SCAN+rVV10 modes and Allen–Feldman diffusivities of our DFT code, with the cells pooled. A participation ratio is 1 where all atoms share a mode's energy equally.", "known_error": "They weren't checked against measurements. In four cells of various glasses, VASP's wavenumbers agreed within about 5 cm⁻¹ (root mean square). So small a cell describes the lowest band poorly, and overstates a localised mode's participation ratio.", "columns": ["per cent of the modes", "their mean diffusivity in mm²/s", "per cent of the conductivity at 300 K", "their mean participation ratio at Γ", "per cent of the infrared intensity at Γ, by the Born charges of cells 1, 3, 5 and 6"], "by_wavenumber_per_cm": {"0 to 50": [19.2, 0.258, 56.3, 0.43, 1.1], "50 to 100": [21.9, 0.127, 31.5, 0.4, 4.6], "100 to 150": [14.4, 0.054, 8.6, 0.24, 5.8], "150 to 200": [8.1, 0.016, 1.4, 0.1, 6.1], "200 to 250": [9.8, 0.008, 0.8, 0.07, 12.8], "250 to 300": [8.8, 0.006, 0.6, 0.06, 14.8], "300 to 350": [6.2, 0.005, 0.3, 0.04, 15.3], "350 to 400": [8.0, 0.006, 0.4, 0.04, 29.2], "400 to 450": [1.6, 0.001, 0.0, 0.03, 4.9], "450 to 500": [1.4, 0.0, 0.0, 0.03, 1.6], "500 to 550": [0.3, 0.0, 0.0, 0.02, 0.3], "550 to 600": [0.1, 0.0, 0.0, 0.02, 0.3], "600 to 650": [0.1, 0.003, 0.0, 0.02, 3.4]}}, "dielectric_response": {"method": "Perturbation theory in r²SCAN+rVV10 by our DFT code, on one shifted k-point, with the ions' part from the harmonic modes at Γ. One soft mode can dominate that part in a cell, so these are medians over cells 1, 3, 5 and 6.", "known_error": "These weren't checked against measurements, and defect levels in a quenched cell's gap can inflate them. In 99 chalcogenide cells the electronic constant was a median 6% above that of a method in VASP, and the static one 9%.", "electronic_dielectric_constant": 6.21, "static_dielectric_constant": 7.13, "mean_born_charges_e": {"Ge": 2.4, "S": -0.34, "Se": -0.02}}, "run_times": ["r²SCAN+rVV10 relaxation, perturbation theory with a field and Allen–Feldman sums in our DFT code, 4 runs (100 atoms): 825 to 1,011 s each on 16 vCPUs (AMD EPYC).", "r²SCAN+rVV10 relaxation, perturbation theory and Allen–Feldman sums in our DFT code, 2 runs (100 atoms): 809 to 977 s each on 16 vCPUs (AMD EPYC)."]}